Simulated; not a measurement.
{"formula": "TaFe3B2", "space_group": "P6/mmm", "property": "magnetic ground state among collinear orders", "method": {"name": "r²SCAN", "program": "dft", "known_error": "On metals of V to Ni other than oxides and halides in our tests, it told rightly whether a magnet has a net moment or is an antiferromagnet in 82 of 96, made strong magnets' net moments 14% too large on average, and gave moments to 13 of 22 that have no magnetic order. Its competing phases and elements may have used any of our builds. Put on one zero, their energies agreed within 0.13 meV per atom in nine of ten, but about one magnetic run in fifty ended in another state."}, "notes": ["The moments are spins alone, and a site's is that within a sphere whose radius is about 0.4 of its atom's shortest bond.", "The values with spin–orbit coupling rest on a further run, with no atom moved and the spins started along c. All the others leave it out.", "r²SCAN puts the magnetic metals Cr, Fe and Co too low in energy beside many of their compounds, so one that has been made can seem unstable, most of all where that element is among its competing phases.", "Plain r²SCAN's moments in the antiferromagnetic metals that we tested were about right where the measured ones are large, but 1 to 2 μB too high where those are about 2 μB or less. Plain r²SCAN also gives moments, small or large, to many metals that have no magnetic order."], "caution": "Some of these results are doubtful; see the notes after them.", "values": {"magnetic_order": "antiferromagnetic", "kind_of_order_is_decided_in_this_method": false, "net_moment_μB_per_formula_unit": 0.0, "site_moments_μB": {"Fe": [1.86, -1.86]}, "with_spin_orbit": {"sizes_of_spin_moments_μB": {"Fe": 1.84}}, "without_it_on_the_same_k_points": {"sizes_of_spin_moments_μB": {"Fe": 1.85}}, "list_of_orders": [{"order": "the ground state's order (spins opposed in none of the Fe–Fe pairs at 2.35 Å, all at 3.21 Å and none at 4.07 Å)", "energy_meV_per_magnetic_atom": -43}, {"order": "parallel spins", "energy_meV_per_magnetic_atom": 0}, {"order": "spins opposed in 2/3 of the Fe–Fe pairs at 2.35 Å, none at 3.21 Å and 2/3 at 4.07 Å", "energy_meV_per_magnetic_atom": 81}, {"order": "spins opposed in 2/3 of the Fe–Fe pairs at 2.35 Å, all at 3.21 Å and 2/3 at 4.07 Å (1.2 to 1.7 μB on Fe)", "energy_meV_per_magnetic_atom": 93}]}, "structure": {"cell": {"a": 4.696, "c": 3.209}, "sites": [["Ta", "1a", 0, 0, 0], ["Fe", "3g", 0.5, 0, 0.5], ["B", "2c", "1/3", "2/3", 0]], "relaxed_in": "r²SCAN", "starting_structure": "a calculated one from the Alexandria database"}, "ground_state": {"method": "r²SCAN", "program": "dft", "energy_above_hull_meV_per_atom": 248}, "notes_on_the_results": {"notes": ["By their coarse meshes of k-points, the list's energies can be several meV off.", "The crystal's relaxation moved far from the starting structure.", "The magnetic order is undecided, since the lowest states are too close to rank with confidence. One of them has a net moment of 2.0 μB per formula unit, and the values are for another. Spins are parallel out to 2.35 Å, and opposed in all of the Fe–Fe pairs at 3.21 Å and in all at 3.98 Å. The spins form alternating (001) layers, 3.2 Å apart.", "This is the lowest state found from 27 collinear starts. The list's distances and energies, per Fe, are from rougher runs with fewer k-points, on one structure close to the final one. With the two compared states relaxed and with the full k-points, this state lies 3.8 meV per Fe below parallel spins. The list leaves out further states, from +120 up."]}}